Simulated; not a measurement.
{"formula": "Ba3Ag2Sn4", "space_group": "C2/m", "property": "plasma frequency and Fermi velocity", "method": {"name": "r²SCAN", "program": "The DFT code and BoltzTraP2 26.3.1", "known_error": "In our tests on 28 metals, its plasma frequencies missed the measured ones by 13% in the median and were mostly too high, most of all in the magnets Fe and FeSn, at 1.7 and 2.6 times the measured."}, "notes": ["BoltzTraP2 interpolated the bands from 1567 irreducible k-points. The sums over the Fermi surface are at 300 K, without spin–orbit coupling. The plasma frequency is Drude's, unscreened. All electrons are taken to have one mean free path λ, which isn't calculated. Correlations that make electrons heavier are left out."], "caution": "The crystal's structure or ground state is in some doubt; see the notes after the results.", "structure": {"cell": {"a": 13.167, "b": 4.779, "c": 9.793, "beta": 98.58}, "sites": [["Ba", "2a", 0, 0, 0], ["Ba", "4i", 0.3341, 0, 0.3356], ["Ag", "4i", 0.3926, 0, 0.7183], ["Sn", "4i", 0.0554, 0, 0.3865], ["Sn", "4i", 0.2808, 0, 0.9336]], "relaxed_in": "r²SCAN", "starting_structure": "a calculated one from the Alexandria database"}, "values": {"plasma_frequency_eV": 2.42, "rms_fermi_velocity_1e5_m_per_s": 3.48, "resistivity_times_mean_free_path_1e-16_ohm_m2": 35.6, "lowest_plasma_frequency_eV": 1.26, "highest_plasma_frequency_eV": 3.03, "resistivity_times_mean_free_path_along_best_axis_1e-16_ohm_m2": 23.6, "resistivity_times_mean_free_path_along_worst_axis_1e-16_ohm_m2": 86.3}, "ground_state": {"method": "r²SCAN", "program": "dft", "energy_above_hull_meV_per_atom": 14, "magnetic_order": "none"}, "notes_on_the_results": {"notes": ["The plasma frequency is 3.03 eV along b, 2.59 at 8° from [10−1] and 1.26 at 9° from [101], with a root mean square of 2.42. On their own k-mesh, these sums have 0.62 states per eV and atom at the Fermi level.", "The resistivity times λ is 23.6 × 10⁻¹⁶ Ω m² along b, 33.1 at 3° from [10−1] and 86.3 at 20° from [101], with a harmonic mean of 35.6.", "The remaining notes are on the crystal's structure and ground state.", "The crystal's relaxation moved far from the starting structure."]}, "run_times": {"this_property": ["r²SCAN single point with band energies, 7 runs (9 atoms, 162 k-points): from 14 s (bands at 208 k-points) to 56 s (bands at 1,567 k-points) on 16 vCPUs, summing to 3.2 min.", "BoltzTraP2, band interpolation and Boltzmann transport, 4 runs (9 atoms, 6 bands): from 3 s (69 irreducible k-points) to 14 s (1,567 irreducible k-points) on 4 vCPUs (AMD EPYC), summing to 25 s.", "Together these used 53 vCPU-minutes."]}}